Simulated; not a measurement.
{"formula": "Gd2S3", "space_group": "Pnma", "property": "shifts of the vibrations at Γ with pressure", "method": {"name": "harmonic modes at Γ, from force constants by displacements in r²SCAN, in cells with 2% less and more volume, with the shape and atoms relaxed, in the same magnetic order", "program": "The DFT code, with our own scripts for the modes and their slopes", "known_error": "We haven't tested a magnet's slopes against measurement, but in 14 insulators without moments, half of 62 measured slopes, all under 10 cm⁻¹ per GPa, were met within 0.4."}, "notes": ["A Grüneisen parameter is −d ln ν/d ln V, and a slope is that times the frequency over the bulk modulus, both at zero pressure and 0 K.", "Under 50 cm⁻¹ neither a Grüneisen parameter nor a slope counts as a value, since a small error in the forces can change them much.", "In our tests, two codes' Grüneisen parameters differed by up to 0.15 for lines above 170 cm⁻¹, and mostly by up to 0.4 for those from 90 to 150, and none under 90 was compared. For a line near 90 cm⁻¹ that pressure softens fast, they were −5.9 and −4.4.", "Polar modes are taken at their transverse frequencies.", "The remaining notes are on the crystal's structure and ground state.", "r²SCAN can choose the wrong magnetic order, or give one to a crystal that really has none."], "caution": "Some of these results are doubtful; see the notes after them.", "values": {"highest_mode_slope_cm-1_per_GPa": 4.3, "highest_mode_gruneisen_parameter": 1.05, "least_gruneisen_parameter_of_modes_from_50_cm-1": 0.8, "modes": [{"frequency_cm-1": 44, "symmetry": "Ag", "allowed_in": "Raman", "gruneisen_parameter": null, "slope_cm-1_per_GPa": null, "kinetic_energy_and_motion": "Gd 89%"}, {"frequency_cm-1": 49, "symmetry": "Au", "allowed_in": "neither Raman nor infrared", "gruneisen_parameter": null, "slope_cm-1_per_GPa": null, "kinetic_energy_and_motion": "Gd 80%, S 20%"}, {"frequency_cm-1": 54, "symmetry": "B1g", "allowed_in": "Raman", "gruneisen_parameter": 2.2, "slope_cm-1_per_GPa": 1.4, "kinetic_energy_and_motion": "Gd 85%, S 15%"}, {"frequency_cm-1": 55, "symmetry": "B1u", "allowed_in": "infrared", "gruneisen_parameter": 1.6, "slope_cm-1_per_GPa": 1.1, "kinetic_energy_and_motion": "Gd 81%, S 19%"}, {"frequency_cm-1": 67, "symmetry": "B3u", "allowed_in": "infrared", "gruneisen_parameter": 3.5, "slope_cm-1_per_GPa": 2.9, "kinetic_energy_and_motion": "Gd 91%"}, {"frequency_cm-1": 76, "symmetry": "B2u", "allowed_in": "infrared", "gruneisen_parameter": 1.9, "slope_cm-1_per_GPa": 1.7, "kinetic_energy_and_motion": "Gd 91%"}, {"frequency_cm-1": 77, "symmetry": "Ag", "allowed_in": "Raman", "gruneisen_parameter": 2.0, "slope_cm-1_per_GPa": 1.9, "kinetic_energy_and_motion": "Gd 93%"}, {"frequency_cm-1": 78, "symmetry": "B3g", "allowed_in": "Raman", "gruneisen_parameter": 2.6, "slope_cm-1_per_GPa": 2.5, "kinetic_energy_and_motion": "Gd 93%"}, {"frequency_cm-1": 79, "symmetry": "B2g", "allowed_in": "Raman", "gruneisen_parameter": 2.5, "slope_cm-1_per_GPa": 2.4, "kinetic_energy_and_motion": "Gd 94%"}, {"frequency_cm-1": 83, "symmetry": "B1g", "allowed_in": "Raman", "gruneisen_parameter": 1.0, "slope_cm-1_per_GPa": 1.0, "kinetic_energy_and_motion": "Gd 92%"}, {"frequency_cm-1": 83, "symmetry": "Au", "allowed_in": "neither Raman nor infrared", "gruneisen_parameter": 3.5, "slope_cm-1_per_GPa": 3.6, "kinetic_energy_and_motion": "Gd 96%"}, {"frequency_cm-1": 87, "symmetry": "B3g", "allowed_in": "Raman", "gruneisen_parameter": 2.0, "slope_cm-1_per_GPa": 2.1, "kinetic_energy_and_motion": "Gd 96%"}, {"frequency_cm-1": 91, "symmetry": "B3u", "allowed_in": "infrared", "gruneisen_parameter": 2.0, "slope_cm-1_per_GPa": 2.2, "kinetic_energy_and_motion": "Gd 86%"}, {"frequency_cm-1": 91, "symmetry": "B2g", "allowed_in": "Raman", "gruneisen_parameter": 1.9, "slope_cm-1_per_GPa": 2.2, "kinetic_energy_and_motion": "Gd 86%"}, {"frequency_cm-1": 99, "symmetry": "Ag", "allowed_in": "Raman", "gruneisen_parameter": 2.3, "slope_cm-1_per_GPa": 2.8, "kinetic_energy_and_motion": "Gd 94%"}, {"frequency_cm-1": 113, "symmetry": "B1u", "allowed_in": "infrared", "gruneisen_parameter": 3.2, "slope_cm-1_per_GPa": 4.4, "kinetic_energy_and_motion": "Gd 83%, S 17%"}, {"frequency_cm-1": 114, "symmetry": "B3u", "allowed_in": "infrared", "gruneisen_parameter": 1.6, "slope_cm-1_per_GPa": 2.2, "kinetic_energy_and_motion": "Gd 94%"}, {"frequency_cm-1": 124, "symmetry": "B2g", "allowed_in": "Raman", "gruneisen_parameter": 0.8, "slope_cm-1_per_GPa": 1.2, "kinetic_energy_and_motion": "Gd 92%"}, {"frequency_cm-1": 141, "symmetry": "B2g", "allowed_in": "Raman", "gruneisen_parameter": 1.9, "slope_cm-1_per_GPa": 3.3, "kinetic_energy_and_motion": "Gd 93%"}, {"frequency_cm-1": 141, "symmetry": "Ag", "allowed_in": "Raman", "gruneisen_parameter": 1.0, "slope_cm-1_per_GPa": 1.8, "kinetic_energy_and_motion": "Gd 92%"}, {"frequency_cm-1": 143, "symmetry": "B1u", "allowed_in": "infrared", "gruneisen_parameter": 2.1, "slope_cm-1_per_GPa": 3.7, "kinetic_energy_and_motion": "Gd 68%, S 32%"}, {"frequency_cm-1": 164, "symmetry": "B1u", "allowed_in": "infrared", "gruneisen_parameter": 1.9, "slope_cm-1_per_GPa": 3.8, "kinetic_energy_and_motion": "Gd 53%, S 47%"}, {"frequency_cm-1": 178, "symmetry": "B3u", "allowed_in": "infrared", "gruneisen_parameter": 2.07, "slope_cm-1_per_GPa": 4.5, "kinetic_energy_and_motion": "S 79%, Gd 21%; stretches Gd–S"}, {"frequency_cm-1": 188, "symmetry": "B1u", "allowed_in": "infrared", "gruneisen_parameter": 1.82, "slope_cm-1_per_GPa": 4.2, "kinetic_energy_and_motion": "S 87%"}, {"frequency_cm-1": 189, "symmetry": "Ag", "allowed_in": "Raman", "gruneisen_parameter": 1.59, "slope_cm-1_per_GPa": 3.7, "kinetic_energy_and_motion": "S 94%; stretches Gd–S"}, {"frequency_cm-1": 190, "symmetry": "B2g", "allowed_in": "Raman", "gruneisen_parameter": 1.68, "slope_cm-1_per_GPa": 3.9, "kinetic_energy_and_motion": "S 94%; stretches Gd–S"}, {"frequency_cm-1": 193, "symmetry": "B3u", "allowed_in": "infrared", "gruneisen_parameter": 2.16, "slope_cm-1_per_GPa": 5.1, "kinetic_energy_and_motion": "S 97%; stretches Gd–S"}, {"frequency_cm-1": 194, "symmetry": "B2u", "allowed_in": "infrared", "gruneisen_parameter": 2.33, "slope_cm-1_per_GPa": 5.6, "kinetic_energy_and_motion": "S 91%; stretches Gd–S"}, {"frequency_cm-1": 197, "symmetry": "Au", "allowed_in": "neither Raman nor infrared", "gruneisen_parameter": 2.36, "slope_cm-1_per_GPa": 5.7, "kinetic_energy_and_motion": "S 82%, Gd 18%; stretches Gd–S"}, {"frequency_cm-1": 198, "symmetry": "B1g", "allowed_in": "Raman", "gruneisen_parameter": 2.17, "slope_cm-1_per_GPa": 5.3, "kinetic_energy_and_motion": "S 84%, Gd 16%; stretches Gd–S"}, {"frequency_cm-1": 200, "symmetry": "B3u", "allowed_in": "infrared", "gruneisen_parameter": 1.52, "slope_cm-1_per_GPa": 3.7, "kinetic_energy_and_motion": "S 94%; stretches Gd–S"}, {"frequency_cm-1": 202, "symmetry": "Ag", "allowed_in": "Raman", "gruneisen_parameter": 1.83, "slope_cm-1_per_GPa": 4.5, "kinetic_energy_and_motion": "S 87%; stretches Gd–S"}, {"frequency_cm-1": 202, "symmetry": "B2u", "allowed_in": "infrared", "gruneisen_parameter": 2.18, "slope_cm-1_per_GPa": 5.4, "kinetic_energy_and_motion": "S 80%, Gd 20%; stretches Gd–S"}, {"frequency_cm-1": 212, "symmetry": "B1u", "allowed_in": "infrared", "gruneisen_parameter": 2.01, "slope_cm-1_per_GPa": 5.2, "kinetic_energy_and_motion": "S 80%, Gd 20%; stretches Gd–S"}, {"frequency_cm-1": 216, "symmetry": "B3g", "allowed_in": "Raman", "gruneisen_parameter": 1.75, "slope_cm-1_per_GPa": 4.6, "kinetic_energy_and_motion": "S 97%; stretches Gd–S"}, {"frequency_cm-1": 217, "symmetry": "B2g", "allowed_in": "Raman", "gruneisen_parameter": 1.79, "slope_cm-1_per_GPa": 4.8, "kinetic_energy_and_motion": "S 93%; stretches Gd–S"}, {"frequency_cm-1": 221, "symmetry": "Au", "allowed_in": "neither Raman nor infrared", "gruneisen_parameter": 1.67, "slope_cm-1_per_GPa": 4.5, "kinetic_energy_and_motion": "S 95%; stretches Gd–S"}, {"frequency_cm-1": 223, "symmetry": "B3g", "allowed_in": "Raman", "gruneisen_parameter": 1.19, "slope_cm-1_per_GPa": 3.2, "kinetic_energy_and_motion": "S 94%"}, {"frequency_cm-1": 226, "symmetry": "Au", "allowed_in": "neither Raman nor infrared", "gruneisen_parameter": 1.51, "slope_cm-1_per_GPa": 4.2, "kinetic_energy_and_motion": "S 100%; stretches Gd–S"}, {"frequency_cm-1": 228, "symmetry": "Ag", "allowed_in": "Raman", "gruneisen_parameter": 1.73, "slope_cm-1_per_GPa": 4.8, "kinetic_energy_and_motion": "S 93%; stretches Gd–S"}, {"frequency_cm-1": 228, "symmetry": "B1g", "allowed_in": "Raman", "gruneisen_parameter": 1.23, "slope_cm-1_per_GPa": 3.5, "kinetic_energy_and_motion": "S 99%"}, {"frequency_cm-1": 233, "symmetry": "B2u", "allowed_in": "infrared", "gruneisen_parameter": 1.53, "slope_cm-1_per_GPa": 4.4, "kinetic_energy_and_motion": "S 97%; stretches Gd–S"}, {"frequency_cm-1": 235, "symmetry": "Ag", "allowed_in": "Raman", "gruneisen_parameter": 1.43, "slope_cm-1_per_GPa": 4.1, "kinetic_energy_and_motion": "S 99%; stretches Gd–S"}, {"frequency_cm-1": 240, "symmetry": "B1g", "allowed_in": "Raman", "gruneisen_parameter": 2.15, "slope_cm-1_per_GPa": 6.3, "kinetic_energy_and_motion": "S 95%; stretches Gd–S"}, {"frequency_cm-1": 240, "symmetry": "B3g", "allowed_in": "Raman", "gruneisen_parameter": 2.09, "slope_cm-1_per_GPa": 6.2, "kinetic_energy_and_motion": "S 97%; stretches Gd–S"}, {"frequency_cm-1": 246, "symmetry": "B2g", "allowed_in": "Raman", "gruneisen_parameter": 1.16, "slope_cm-1_per_GPa": 3.5, "kinetic_energy_and_motion": "S 92%"}, {"frequency_cm-1": 249, "symmetry": "B1u", "allowed_in": "infrared", "gruneisen_parameter": 1.29, "slope_cm-1_per_GPa": 4.0, "kinetic_energy_and_motion": "S 98%"}, {"frequency_cm-1": 252, "symmetry": "B2g", "allowed_in": "Raman", "gruneisen_parameter": 1.46, "slope_cm-1_per_GPa": 4.5, "kinetic_energy_and_motion": "S 98%; stretches Gd–S"}, {"frequency_cm-1": 255, "symmetry": "B3u", "allowed_in": "infrared", "gruneisen_parameter": 1.53, "slope_cm-1_per_GPa": 4.8, "kinetic_energy_and_motion": "S 96%; stretches Gd–S"}, {"frequency_cm-1": 286, "symmetry": "B1u", "allowed_in": "infrared", "gruneisen_parameter": 1.2, "slope_cm-1_per_GPa": 4.2, "kinetic_energy_and_motion": "S 98%; stretches Gd–S"}, {"frequency_cm-1": 290, "symmetry": "B2g", "allowed_in": "Raman", "gruneisen_parameter": 1.1, "slope_cm-1_per_GPa": 3.9, "kinetic_energy_and_motion": "S 90%; stretches Gd–S"}, {"frequency_cm-1": 292, "symmetry": "Ag", "allowed_in": "Raman", "gruneisen_parameter": 1.25, "slope_cm-1_per_GPa": 4.5, "kinetic_energy_and_motion": "S 98%; stretches Gd–S"}, {"frequency_cm-1": 300, "symmetry": "B3u", "allowed_in": "infrared", "gruneisen_parameter": 1.13, "slope_cm-1_per_GPa": 4.2, "kinetic_energy_and_motion": "S 86%; stretches Gd–S"}, {"frequency_cm-1": 302, "symmetry": "Ag", "allowed_in": "Raman", "gruneisen_parameter": 1.27, "slope_cm-1_per_GPa": 4.7, "kinetic_energy_and_motion": "S 98%; stretches Gd–S"}, {"frequency_cm-1": 321, "symmetry": "B3u", "allowed_in": "infrared", "gruneisen_parameter": 1.13, "slope_cm-1_per_GPa": 4.4, "kinetic_energy_and_motion": "S 96%; stretches Gd–S"}, {"frequency_cm-1": 336, "symmetry": "B2g", "allowed_in": "Raman", "gruneisen_parameter": 1.07, "slope_cm-1_per_GPa": 4.4, "kinetic_energy_and_motion": "S 98%; stretches Gd–S"}, {"frequency_cm-1": 337, "symmetry": "B1u", "allowed_in": "infrared", "gruneisen_parameter": 1.05, "slope_cm-1_per_GPa": 4.3, "kinetic_energy_and_motion": "S 99%; stretches Gd–S"}], "bulk_modulus_GPa": 81, "percent_change_of_axes_for_1_percent_of_volume": {"a": 0.42, "b": 0.25, "c": 0.33}}, "structure": {"cell": {"a": 7.373, "b": 3.939, "c": 15.319}, "sites": [["Gd", "4c", 0.1412, 0.25, 0.2048], ["Gd", "4c", 0.2657, 0.25, 0.9572], ["S", "4c", 0.0107, 0.25, 0.3922], ["S", "4c", 0.1504, 0.25, 0.7813], ["S", "4c", 0.3754, 0.25, 0.5677]], "relaxed_in": "r²SCAN", "starting_structure": "a measured one from the Crystallography Open Database"}, "ground_state": {"method": "r²SCAN", "program": "dft", "energy_above_hull_meV_per_atom": 0, "magnetic_order": "antiferromagnetic"}, "notes_on_the_results": {"notes": ["Those differ slightly, which adds to the error of any difference between the runs, and can by itself fail a check.", "A separate calculation of its harmonic spectrum, by frozen waves, found no imaginary mode at its own wavevectors.", "The remaining notes are on the crystal's structure and ground state.", "At its size, the gap in r²SCAN is typically 20 to 40% too narrow, by our tests, and can be under half the real one."]}, "run_times": {"this_property": ["r²SCAN relaxation in a fixed cell, 8 runs (20 atoms, 100 k-points, spin-polarised): from 56 s (3 steps) to 1.8 min (4 steps) on 16 vCPUs (AMD EPYC), summing to 10 min.", "r²SCAN finite-difference Γ-point phonons with their ground state (20 atoms, 48 k-points, spin-polarised): 31 min on 16 vCPUs (Intel Xeon).", "r²SCAN finite-difference Γ-point phonons with their ground state, 3 runs (20 atoms, 240 k-points, spin-polarised): 89 min to 1.9 h each on 16 vCPUs (Intel Xeon), summing to 5.1 h.", "Together these used 92 vCPU-hours."]}}